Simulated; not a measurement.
{"formula": "Cr3TeI6Br", "space_group": "P3m1", "property": "band gap", "method": {"name": "HSE06, without phonons or spin–orbit coupling, but for the values that name the coupling", "program": "dft", "known_error": "In our tests on 44 magnetic insulators of 3d metals, HSE06 missed the measured gap, mostly an edge of absorption, by 0.7 eV on average, and was usually too wide."}, "notes": ["The least direct gap is taken within one spin.", "HSE06's band edges were sought on its k-mesh, at points where the ground state's bands lie at or near their edges, and where its own levels pointed to a narrower gap. So a place that symmetry doesn't fix is usually taken from those bands, and is only rough.", "That is with the moments along c, and is only an estimate, since a magnet's band edges may be other states in the two methods.", "Coordinates of k are in the reciprocal axes of the conventional cell.", "The remaining notes are on the crystal's structure and ground state.", "r²SCAN+U+rVV10 can choose the wrong magnetic order, or give one to a crystal that really has none."], "caution": "The crystal's structure or ground state is in some doubt; see the notes after the results.", "structure": {"cell": {"a": 7.874, "c": 6.477}, "sites": [["Cr", "3d", 0.1674, 0.8326, 0], ["Te", "1a", 0, 0, 0.2276], ["I", "3d", 0.4969, 0.5031, 0.2438], ["I", "3d", 0.8362, 0.1638, 0.7582], ["Br", "1b", "1/3", "2/3", 0.7789]], "relaxed_in": "r²SCAN+U+rVV10 (U = 1 eV on Cr)", "starting_structure": "a calculated one, made by putting other elements into a structure from the Materials Project or the Crystallography Open Database and relaxing it with the learned potential PET-OMat"}, "values": {"band_gap_eV": 1.38, "gap_type": "indirect", "valence_top_at": "Γ", "conduction_bottom_at": "near k = (0, 0.47, 0.36)", "least_direct_gap_eV": 1.73, "least_direct_gap_at": "L", "band_gap_with_spin_orbit_eV": 1.1, "sizes_of_the_largest_moments_within_atomic_spheres_μB": {"Cr": 3.26, "Te": 0.37, "I": 0.11}}, "ground_state": {"method": "r²SCAN+U+rVV10", "program": "dft", "energy_above_hull_meV_per_atom": 16, "band_gap_eV": 0.86, "band_gap_with_spin_orbit_eV": 0.58, "magnetic_order": "ferromagnetic", "kind_of_order_is_decided_in_this_method": false}, "notes_on_the_results": {"notes": ["Both edges belong to the majority spin.", "The gap with spin–orbit coupling is HSE06's, less the 0.28 eV that the coupling takes from the gap in r²SCAN+U+rVV10 on this structure.", "The remaining notes are on the crystal's structure and ground state.", "The magnetic order is undecided, since the lowest states are too close to rank with confidence.", "The gap depends on the order: in r²SCAN+U+rVV10 and on the same k-points, another state, with opposed spins and no net moment, has a gap that is 0.16 eV wider."]}, "run_times": {"this_property": ["HSE06 single point with band energies (11 atoms, 36 k-points, bands at 5 k-points, spin-polarised): 3.4 min on 16 vCPUs (Intel Xeon)."]}}